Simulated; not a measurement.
{"title": "HCl breaking the Si–O back bond of (*O)₂SiF₂, on α-quartz SiO₂(10-10) with 7.6 vicinal silanols per nm² (after 1 HF)", "sort": "cleavage of a back bond", "process": "chemical etching, by neutral molecules or atoms in a vacuum, with no ions, light or solvent", "equation": "(*O)₂SiF₂ + HCl(g) → (*O)SiClF₂ + *OH", "notation": "A star marks an atom that is bound to the rest of the solid, a dot a dangling bond, and (g) one molecule or atom in the gas.", "surface": "α-quartz SiO₂(10-10) with 7.6 vicinal silanols per nm². On the reacting Si atom, F took the place of OH. The surface had already been through (*O)₃SiF + HF(g) → (*O)₂SiF₂ + *OH. Each earlier step gave the lowest such product that a search found, whatever its barrier.", "molecules": ["HCl, hydrogen chloride"], "series": [{"series": "A molecule breaks one of a surface atom's bonds (the proton's relay: none; the surface: α-quartz SiO₂(10-10) with 7.6 vicinal silanols per nm²; the site: 1; the bond: to *O (a back bond); the atom's end groups: F₂; the atom's bonds to the solid: 2; the earlier steps: 1 × HF)", "what_changes": "the etchant", "here": "HCl"}, {"series": "A molecule breaks one of a surface atom's bonds (the etchant: HCl; the proton's relay: none; the atom's end groups: F₂; the atom's bonds to the solid: 2; the earlier steps: 1 × HF; the kind of bond: one to the solid)", "what_changes": "the surface and its site, and where an atom has unlike bonds the one that breaks", "here": "α-quartz SiO₂(10-10) with 7.6 vicinal silanols per nm²; site 1; (*O)₂SiF₂; bond to *O (a back bond)"}, {"series": "A molecule breaks one of a surface atom's bonds (the etchant: HCl; the proton's relay: none; the surface: α-quartz SiO₂(10-10) with 7.6 vicinal silanols per nm²; the site: 1; the atom's end groups at first: F; the kind of bond: one to the solid; the earlier steps' gas: HF)", "what_changes": "the number of earlier steps on that atom", "here": "1, (*O)₂SiF₂, bond to *O (a back bond)"}], "method": {"slab": "The slab was cut from the bulk crystal, with six planes of Si. Its lowest layers are held at the bulk's places, and their cut bonds are capped with OH. Its top was annealed with the learned potential PET-MAD-S 1.6, and r²SCAN+rVV10 then chose among several forms. For this record DFT relaxed all but the 50 held atoms of the slab's 121 (Si₃₀H₂₀O₆₉F₂), in a periodic cell of 11.12 by 11.80 Å at 85° (1.31 nm²) that is 25 Å high. The cell's sides and the held atoms' places were set beforehand, with our DFT code, another plane-wave PAW code.", "dft": "Plane-wave PAW DFT in VASP 6.6.1, with a cutoff of 500 eV, the Γ point alone, Gaussian smearing of 0.01 eV and a dipole correction. Each gas is one molecule in a box, at the same cutoff. The PAW datasets are VASP's Cl_h, F_GW_new, H_GW, O_GW_new and Si, whose projectors are applied in real space on slabs. Structures were converged on r²SCAN+rVV10's own forces, to 0.03 eV/Å unless a doubt says otherwise, by our optimiser, in which a learned potential only chooses the next point. Each energy is then a single point from a fresh start, with its total moment held at a whole number. Where a closed shell on a slab had orbitals that polarise easily, or a narrow gap, a start with opposed moments was tried too, and a triplet if that won, if the gap was narrow or, in r²SCAN+rVV10, if one atom had filled and empty levels close together. A molecule with a small gap was tried at other total moments. Other methods began from r²SCAN+rVV10's moments, and on a slab kept an open shell's total. The lowest state is given, and that search can miss a lower one. The values in HSE06-D3(BJ), rev-vdW-DF2 and RPBE are such single points on r²SCAN+rVV10's structures, and not those methods' own minima or saddles. RPBE has no dispersion term, so can put a state that dispersion binds, as it does a large adsorbed molecule, far too high. Short launches in RPBE start each run, seed its spins, and print the charges of r²SCAN+rVV10's orbitals, which they then hold still. Their energies and forces, of which VASP can warn, aren't used. HSE06's exact exchange is on VASP's coarser grid (PRECFOCK = Fast), which by an estimate puts about 1% of such cases off by 0.02 to 0.05 eV, or over 10% of a small value.", "search": "Paths were searched with the potential PET-MAD (PET-MAD-S 1.6, learned from r²SCAN without spin), with D3(BJ) added. From 2 choices of reacting atoms it relaxed 179 poses with the bonds half made, tried to climb from 26 of them to saddles, and drove the bonds from 16 other starts, and found 18 paths, repeats included. 4 of the lowest paths were then tried in DFT. The record gives one that runs downhill from the gas if there is one, and otherwise the lowest, preferring those without side reactions. Each saddle has a negative curvature in DFT, and was followed down on both sides. A lower path, or another reaction altogether, may exist. Any barrier between the gas and the path's start wasn't searched for in DFT. Beside those counts, a second search from 38 new starts, with another learned potential, offered DFT one further path. The path that is given came from it. The lowest product was also sought by a second search, from new starts. Adsorbed forms were then sought again, by 268 relaxations on PET-MAD, this time also keeping those in which a proton passes to a base. DFT relaxed 1 of the new forms, which gave the adsorbed complex. That further search for adsorbed forms also began on O atoms within 5.8 Å of the reacting atom, as it did in only a few like steps. It gave a distant form, in which the gas lies 6.1 Å from the nearest of the surface's reacting atoms.", "clusters": "A value “on a cluster” is the slab's in HSE06-D3(BJ), plus the named method's less HSE06-D3(BJ)'s on H5ClF2O2Si2, which is cut from each structure around the reacting atoms, with H on its 4 cut bonds. A gas is its own cluster. Those runs are PySCF's, all-electron and scalar-relativistic (X2C), with density fitting and no counterpoise correction. The functionals are in x2c-TZVPPall with added diffuse functions, and the VV10 and rVV10 terms are evaluated on densities that were converged without them. CCSD(T) is on restricted Hartree–Fock orbitals in x2c-TZVPPall, with a frozen core, and without the empty natural orbitals that MP2 and HSE06 hardly fill. MP2 adds those orbitals and the step to x2c-QZVPPall with diffuse functions, without extrapolating. Whatever the cluster leaves out, such as most of a molecule's binding by dispersion, stays the hybrid's. As a test of the cut, the change from r²SCAN+rVV10 to HSE06-D3(BJ) in the barrier differs by 0.05 eV between cluster and slab, or 3% of that value. In six steps of deposition, ωB97M-V's values on a cluster lay a mean 0.07 eV (6%) from its values on the whole slab in our DFT code, mostly binding more, and 0.19 eV (25%) for one adsorption.", "zero_point_terms": "They are harmonic, from the vibrations of 8 atoms at and around the reacting bonds, with all the others held. DFT's are from central differences of 0.03 Å, which soften the turning of an X–H, so that a free H₂'s or HF's reads up to about 200i cm⁻¹. "}, "known_errors": ["Where 17 saddles from the same search were set against experiments, mostly for small molecules on silicon and metals, r²SCAN+rVV10's energy from the gas was off by 0.38 eV on average (70% of their mean size), and too low in 16. Against seven measured activation energies of eliminations from silanes, halodisilanes and germanes in the gas, r²SCAN+rVV10 with zero-point terms was off by 0.18 eV on average (8%), and missed our mark on the changes between like reactions (0.28 eV off, or about 100% of their mean size). On those molecules ωB97M-V (7%) and CCSD(T) (5%) met our marks. The highest step of one atom's removal didn't predict the measured activation energies of eight whole etches of Si and SiO₂, and missed our mark. Three of those, all by halogens or their atoms, had a stage for which no path to a stable product was found, and the other five were off by 0.8 eV on average (about 80%). These checks, and any counts of repeated searches, are from calculations in our DFT code, another code. The quickest 26 of 28 steps that were searched afresh in both codes had the same sort of outcome, though in one a search found only a part of the path. Their r²SCAN+rVV10 barriers and other energies differed by a mean 0.018 eV (under 2%), and by at most 0.05 eV but for two reaction energies (0.13 and 0.28 eV), whose searches probably found different products. The other 2 weren't compared.", "In a random 44 steps with a whole barrier, a harder search from another seed moved that by a mean 0.04 eV (3%), and lowered no highest saddle by over 0.05 eV, but in two it found only a barrier 0.3 or 0.5 eV (5 or 48%) higher. Of eight with a partial or stray path, it lowered one by 1.05 eV (75% of those barriers' mean). Of 11 with no barrier, it gave a saddle in one. ", "Energies are electronic ones, extrapolated to no smearing, with no zero-point, thermal or entropy terms and no spin–orbit coupling. They hold for this slab and coverage, and the slab's size wasn't varied for this case.", "A lower adsorbed form may still lie nearby. ", "A surface that earlier steps prepared may not be in its lowest form. "], "reacting_bonds": {"mechanism_searched": "The reacting Si atom gains Cl, and the O atom from which it parts gains H.", "site_and_mechanism": "directly", "bonds_to_form": ["Si71–Cl122", "O77–H123"], "bonds_to_break": ["Cl122–H123", "Si71–O77"]}, "outcome": "One saddle was found on the path.", "values": [{"quantity": "barrier", "definition": "The energy of the saddle less that of the adsorbed complex. The path itself starts 0.23 eV above the latter, and no barrier between those two was calculated.", "eV": {"r²SCAN+rVV10": 1.6, "CCSD(T) on a cluster": 1.88, "HSE06-D3(BJ)": 1.68, "rev-vdW-DF2": 1.57, "RPBE": 1.82, "ωB97M-V on a cluster": 1.74}, "agreement": "The slab's 3 methods with dispersion span 0.11 eV, or 7% of r²SCAN+rVV10's value.", "zero_point_term_to_add_eV": {"r²SCAN+rVV10": 0.04}}, {"quantity": "saddle's energy from the gas", "definition": "The energy of the saddle less that of the reactants apart. It's negative where the saddle lies below the gas's level.", "eV": {"r²SCAN+rVV10": 1.07, "CCSD(T) on a cluster": 1.36, "HSE06-D3(BJ)": 1.16, "rev-vdW-DF2": 1.05, "RPBE": 1.59, "ωB97M-V on a cluster": 1.22}, "agreement": "The slab's 3 methods with dispersion agree on the sign, and span 0.11 eV, or 10% of r²SCAN+rVV10's value. RPBE, without dispersion, has the same sign as r²SCAN+rVV10.", "zero_point_term_to_add_eV": {"r²SCAN+rVV10": 0.09}}, {"quantity": "reverse barrier", "definition": "The energy of the saddle less that of the path's end.", "eV": {"r²SCAN+rVV10": 0.77, "CCSD(T) on a cluster": 0.91, "HSE06-D3(BJ)": 0.81, "rev-vdW-DF2": 0.77, "RPBE": 0.96, "ωB97M-V on a cluster": 0.85}, "agreement": "The slab's 3 methods with dispersion span 0.04 eV, or 5% of r²SCAN+rVV10's value.", "zero_point_term_to_add_eV": {"r²SCAN+rVV10": -0.04}}, {"quantity": "adsorption energy", "definition": "The energy of the adsorbed complex less that of the reactants apart. It's negative where the gas binds, before it reacts. Only places near the reacting sites were searched.", "eV": {"r²SCAN+rVV10": -0.52, "CCSD(T) on a cluster": -0.51, "HSE06-D3(BJ)": -0.52, "rev-vdW-DF2": -0.52, "RPBE": -0.22, "ωB97M-V on a cluster": -0.52}, "agreement": "The slab's 3 methods with dispersion agree on the sign, and span 0.00 eV, or 0% of r²SCAN+rVV10's value. RPBE, without dispersion, has the same sign as r²SCAN+rVV10.", "zero_point_term_to_add_eV": {"r²SCAN+rVV10": 0.06}}, {"quantity": "reaction energy", "definition": "The energy of the path's end less that of the reactants apart. It's negative where the step releases energy. The product is the minimum in which this path ends, and may not be the lowest.", "eV": {"r²SCAN+rVV10": 0.3, "CCSD(T) on a cluster": 0.45, "HSE06-D3(BJ)": 0.35, "rev-vdW-DF2": 0.28, "RPBE": 0.63, "ωB97M-V on a cluster": 0.37}, "agreement": "The slab's 3 methods with dispersion agree on the sign, and span 0.07 eV, or 23% of r²SCAN+rVV10's value. RPBE, without dispersion, has the same sign as r²SCAN+rVV10.", "zero_point_term_to_add_eV": {"r²SCAN+rVV10": 0.13}}, {"quantity": "reaction energy to the lowest product found", "definition": "The same equation's energy, to the lowest product of a separate search over sites and conformers, which a learned potential proposed and DFT relaxed. No path to that product was calculated. This case's series take this value. Its route or site: directly. In it O65 is bonded to H123 and Si70; Si71 is bonded to F119, F120, O77 and Cl122; Cl122 is bonded to Si71; H123 is bonded to O65.", "eV": {"r²SCAN+rVV10": -0.06, "HSE06-D3(BJ)": -0.01, "rev-vdW-DF2": -0.06, "RPBE": 0.26}, "agreement": "The slab's 3 methods with dispersion agree on the sign, and span 0.05 eV. RPBE, without dispersion, has the opposite sign to r²SCAN+rVV10."}], "rate_constants": {"about": "log₁₀ of rates in s⁻¹ over one saddle at one site, by harmonic transition-state theory. Each takes its method's energies, and r²SCAN+rVV10's quantum vibrations of the atoms that the zero-point terms cover, with those under 50 cm⁻¹ raised to that. The spread is that of the methods with dispersion. It isn't the whole error, since tunnelling, other paths, anharmonic motion and the other atoms' entropy are left out. None is given where a barrier is too low for the theory, or from a molecule that the method binds by under 3kT. They haven't been checked against measurements, and aren't rates of growth or etching.", "tables": [{"of": "From the gas over the saddle. It's for a free site and an ideal gas at 1 Torr, and holds while adsorbed molecules mostly desorb again. None is given where they would mostly fill the site.", "rates": [{"celsius": 25, "log10_per_second": {"r²SCAN+rVV10": -17.4, "CCSD(T) on a cluster": -22.3, "HSE06-D3(BJ)": -18.8, "rev-vdW-DF2": -17.0, "RPBE": -26.2, "ωB97M-V on a cluster": -19.9}, "spread_in_decades": 5.3}, {"celsius": 250, "log10_per_second": {"r²SCAN+rVV10": -9.1, "CCSD(T) on a cluster": -11.9, "HSE06-D3(BJ)": -9.9, "rev-vdW-DF2": -8.9, "RPBE": -14.1, "ωB97M-V on a cluster": -10.5}, "spread_in_decades": 3.0}, {"celsius": 600, "log10_per_second": {"r²SCAN+rVV10": -4.6, "CCSD(T) on a cluster": -6.3, "HSE06-D3(BJ)": -5.1, "rev-vdW-DF2": -4.5, "RPBE": -7.6, "ωB97M-V on a cluster": -5.5}, "spread_in_decades": 1.8}]}, {"of": "From the adsorbed complex over the saddle. The molecule can desorb instead, so this doesn't rank gases by how readily they react.", "rates": [{"celsius": 25, "log10_per_second": {"r²SCAN+rVV10": -15.7, "CCSD(T) on a cluster": -20.4, "HSE06-D3(BJ)": -17.0, "rev-vdW-DF2": -15.2, "RPBE": -19.4, "ωB97M-V on a cluster": -18.0}, "spread_in_decades": 5.2}, {"celsius": 250, "log10_per_second": {"r²SCAN+rVV10": -3.8, "CCSD(T) on a cluster": -6.5, "HSE06-D3(BJ)": -4.6, "rev-vdW-DF2": -3.6, "RPBE": -6.0, "ωB97M-V on a cluster": -5.2}, "spread_in_decades": 2.9}, {"celsius": 600, "log10_per_second": {"r²SCAN+rVV10": 2.4, "CCSD(T) on a cluster": 0.8, "HSE06-D3(BJ)": 2.0, "rev-vdW-DF2": 2.6, "RPBE": null, "ωB97M-V on a cluster": 1.6}, "spread_in_decades": 1.8}]}, {"of": "Backwards from the path's end over the saddle.", "rates": [{"celsius": 25, "log10_per_second": {"r²SCAN+rVV10": -0.1, "CCSD(T) on a cluster": -2.5, "HSE06-D3(BJ)": -0.8, "rev-vdW-DF2": -0.1, "RPBE": -3.4, "ωB97M-V on a cluster": -1.5}, "spread_in_decades": 2.4}, {"celsius": 250, "log10_per_second": {"r²SCAN+rVV10": 5.2, "CCSD(T) on a cluster": 3.8, "HSE06-D3(BJ)": 4.8, "rev-vdW-DF2": 5.2, "RPBE": 3.3, "ωB97M-V on a cluster": 4.4}, "spread_in_decades": 1.4}, {"celsius": 600, "log10_per_second": {"r²SCAN+rVV10": 8.0, "CCSD(T) on a cluster": 7.2, "HSE06-D3(BJ)": 7.8, "rev-vdW-DF2": 8.0, "RPBE": 6.9, "ωB97M-V on a cluster": 7.5}, "spread_in_decades": 0.8}]}]}, "states": {"about": "All of these are r²SCAN+rVV10's, unless a key names another method. An atom's number is its place in the cell, and a bonded neighbour is any atom within about 1.3 times the sum of the covalent radii, which at a saddle can be a mere contact. Energies count from the surface before the step, with any arriving gas far away. An imaginary wavenumber is from DFT's curvature along a direction that the optimiser's model gave, so its size is roughly a lower limit. Stiff vibrations are the harmonic ones above 1300 cm⁻¹, of the atoms around the reacting bonds alone. A slab's gap and edges are those of the whole thin slab at its k-points, surface states and underside included, so they aren't the material's own. Where a molecule has no bound empty level, its LUMO is a state of its box. The dipole is the whole cell's, and is positive where its positive end is on top. Bader's charges are from VASP's smooth valence density, in basins that critic2 found, and in tests lay up to 0.23 e from those of our DFT code (about 6% of Si's, and 10% of H's). ", "in_order": [{"state": "the surface before the step", "is": "a minimum", "lengths_Å": {"Si71–O77": 1.6}, "bonded_neighbours_Å": {"Si71": "F120 1.58, F119 1.58, O77 1.60, O65 1.60", "O77": "Si71 1.60, Si67 1.63"}, "bader_charges_e": {"Si71": 3.27, "O77": -1.62}, "gap_eV": {"r²SCAN+rVV10": 6.2, "HSE06-D3(BJ)": 7.31}, "band_edges_from_the_vacuum_eV": {"r²SCAN+rVV10": {"highest_filled": -8.29, "lowest_empty": -2.08}, "HSE06-D3(BJ)": {"highest_filled": -9.23, "lowest_empty": -1.92}}, "dipole_e_Å": -0.28, "angles_deg": {"Si71–O77–Si67": 130}}, {"state": "the arriving gas", "is": "a molecule of HCl", "lengths_Å": {"Cl122–H123": 1.28}, "stiff_vibrations_per_cm": [2979], "bonded_neighbours_Å": {"Cl122": "H123 1.28", "H123": "Cl122 1.28"}, "bader_charges_e": {"Cl122": -0.3, "H123": 0.3}, "homo_lumo_gap_eV": {"r²SCAN+rVV10": 7.79, "HSE06-D3(BJ)": 8.3}}, {"state": "the adsorbed complex", "is": "a minimum off the path, the lowest that was found with the gas whole, which may lie at another site", "energy_eV": -0.52, "lengths_Å": {"Cl122–H123": 1.34, "H123–O113": 1.62, "Cl122–H108": 2.18}, "stiff_vibrations_per_cm": [2199], "bonded_neighbours_Å": {"H108": "O103 0.98", "O113": "H117 0.99, Si74 1.62", "Cl122": "H123 1.34", "H123": "Cl122 1.34"}, "bader_charges_e": {"H108": 0.67, "O113": -1.49, "Cl122": -0.45, "H123": 0.43, "sum over the atoms from the gas": -0.02}, "gap_eV": {"r²SCAN+rVV10": 6.14, "HSE06-D3(BJ)": 7.02}, "dipole_e_Å": -0.51}, {"state": "the path's start", "is": "a minimum", "energy_eV": -0.29, "lengths_Å": {"Si71–Cl122": 3.67, "O77–H123": 3.27, "Cl122–H123": 1.29, "Si71–O77": 1.6}}, {"state": "the saddle", "is": "a saddle", "energy_eV": 1.07, "lengths_Å": {"Si71–Cl122": 2.44, "O77–H123": 1.03, "Cl122–H123": 1.85, "Si71–O77": 1.76}, "angles_deg": {"H123–Cl122–Si71": 58, "O77–Si71–Cl122": 76, "Cl122–H123–O77": 130, "Si71–O77–H123": 96}, "stiff_vibrations_per_cm": [2632], "bonded_neighbours_Å": {"Si71": "F119 1.58, F120 1.59, O65 1.65, O77 1.76, Cl122 2.44", "O77": "H123 1.03, Si67 1.72, Si71 1.76", "Cl122": "Si71 2.44", "H123": "O77 1.03"}, "bader_charges_e": {"Si71": 3.23, "O77": -1.54, "Cl122": -0.69, "H123": 0.65, "sum over the atoms from the gas": -0.04}, "gap_eV": {"r²SCAN+rVV10": 5.89, "HSE06-D3(BJ)": 6.74}, "dipole_e_Å": -0.63}, {"state": "the path's end", "is": "a minimum", "energy_eV": 0.3, "lengths_Å": {"Si71–Cl122": 2.03, "O77–H123": 0.98, "Cl122–H123": 3.02, "Si71–O77": 2.87}, "stiff_vibrations_per_cm": [3433], "bonded_neighbours_Å": {"Si71": "F120 1.57, F119 1.58, O65 1.61, Cl122 2.03", "O77": "H123 0.98, Si67 1.62", "Cl122": "Si71 2.03", "H123": "O77 0.98"}, "bader_charges_e": {"Si71": 3.2, "O77": -1.53, "Cl122": -0.73, "H123": 0.72, "sum over the atoms from the gas": -0.02}, "gap_eV": {"r²SCAN+rVV10": 6.03, "HSE06-D3(BJ)": 7.16}, "dipole_e_Å": -0.47}]}, "structures": {"about": "Positions in Å of the reacting groups and the atoms that hold them, with the vacuum along +z. The minima and saddles are r²SCAN+rVV10's. The slab is periodic in its plane, so two bonded atoms may be printed a cell apart.", "the path's start": "O65 2.46 9.22 13.62; Si67 5.26 7.17 13.56; Si71 3.66 9.34 14.68; O77 4.99 8.69 14.08; F119 3.23 8.57 15.99; F120 3.95 10.82 15.15; Cl122 6.30 9.27 17.25; H123 7.18 8.67 16.52", "the saddle": "O65 2.50 9.10 13.74; Si67 5.20 7.15 13.56; Si71 3.53 9.43 14.99; O77 4.92 8.73 14.17; F119 3.04 8.45 16.12; F120 3.15 10.95 15.24; Cl122 5.42 10.02 16.42; H123 5.62 9.03 14.87", "the path's end": "O65 2.27 9.10 14.23; Si67 5.31 7.26 13.42; Si71 2.88 9.29 15.71; O77 5.07 8.77 13.94; F119 3.59 7.98 16.24; F120 1.74 9.59 16.75; Cl122 4.15 10.86 15.93; H123 4.73 9.45 13.32"}, "run_times": ["search for the lowest product with the learned potential PET-MAD and D3(BJ), 2 runs (121 to 123 atoms): 559 to 834 s each on 16 vCPUs (AMD EPYC, Intel Xeon).", "relaxations with the learned potential PET-MAD and D3(BJ) (121 atoms): 605 s on 8 vCPUs (AMD EPYC).", "search for the step's paths with the learned potential PET-MAD and D3(BJ) (123 atoms): 4,765 s on 16 vCPUs (AMD EPYC).", "starts for a second search with the learned potential PET-MAD and D3(BJ) (123 atoms): 514 s on 8 vCPUs (AMD EPYC).", "searches for saddles and their ends with a learned potential, and not DFT (123 atoms): 48 s on one shared H100.", "single points on a second search's paths with the learned potential PET-MAD and D3(BJ) (123 atoms): 55 s on 4 vCPUs (AMD EPYC).", "first guesses at the step's saddles with the learned potential PET-MAD and D3(BJ) (123 atoms): 576 s on 16 vCPUs (AMD EPYC).", "relaxations with a learned potential, and not DFT (123 atoms): 49 s on one shared H100.", "checks of the proposed structures with the learned potential PET-MAD and D3(BJ) (123 atoms): 23 s on 8 vCPUs (AMD EPYC).", "search for adsorbed complexes with the learned potential PET-MAD and D3(BJ), 2 runs (123 atoms): 554 to 650 s each on 16 vCPUs (Intel Xeon).", "single points of a molecule or a capped cluster in HSE06-D3(BJ), ωB97M-V, r²SCAN+rVV10, in a triple-zeta basis, in PySCF, 5 runs (2 to 12 atoms): 6 to 83 s each on 8 vCPUs (AMD EPYC, Intel Xeon).", "CCSD(T) of a molecule or a capped cluster in a triple-zeta basis, with MP2 in a quadruple-zeta one, in PySCF, 2 runs (2 to 10 atoms): 8 to 121 s each on 8 vCPUs (AMD EPYC).", "CCSD(T) of a molecule or a capped cluster in a triple-zeta basis, with MP2 in a quadruple-zeta one, in PySCF, 3 runs (12 atoms): 168 to 223 s each on 16 vCPUs (AMD EPYC)."]}